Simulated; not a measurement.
{"formula": "Rh2GeBi", "space_group": "Pmc2_1", "property": "plasma frequency and Fermi velocity", "method": {"name": "r²SCAN", "program": "The DFT code and BoltzTraP2 26.3.1", "known_error": "In our tests on 28 metals, its plasma frequencies missed the measured ones by 13% in the median and were mostly too high, most of all in the magnets Fe and FeSn, at 1.7 and 2.6 times the measured."}, "notes": ["BoltzTraP2 interpolated the bands from 236 irreducible k-points. The sums over the Fermi surface are at 300 K, without spin–orbit coupling. The plasma frequency is Drude's, unscreened. All electrons are taken to have one mean free path λ, which isn't calculated. Correlations that make electrons heavier are left out."], "structure": {"cell": {"a": 3.755, "b": 6.697, "c": 5.78}, "sites": [["Rh", "2a", 0, 0.0914, 0], ["Rh", "2b", 0.5, 0.4683, 0.0304], ["Ge", "2a", 0, 0.3677, 0.7442], ["Bi", "2b", 0.5, 0.1591, 0.3386]], "relaxed_in": "r²SCAN", "starting_structure": "a calculated one from the Open Quantum Materials Database"}, "values": {"plasma_frequency_eV": 3.37, "rms_fermi_velocity_1e5_m_per_s": 6.82, "resistivity_times_mean_free_path_1e-16_ohm_m2": 30.5, "lowest_plasma_frequency_eV": 2.44, "highest_plasma_frequency_eV": 4.71, "resistivity_times_mean_free_path_along_best_axis_1e-16_ohm_m2": 15.6, "resistivity_times_mean_free_path_along_worst_axis_1e-16_ohm_m2": 61.2}, "ground_state": {"method": "r²SCAN", "program": "dft", "energy_above_hull_meV_per_atom": 81, "magnetic_order": "none"}, "notes_on_the_results": {"notes": ["The plasma frequency is 4.71 eV along a, 2.44 along b and 2.44 along c, with a root mean square of 3.37. On their own k-mesh, these sums have 0.17 states per eV and atom at the Fermi level.", "The resistivity times λ is 15.6 × 10⁻¹⁶ Ω m² along a, 56.0 along b and 61.2 along c, with a harmonic mean of 30.5."]}, "run_times": {"this_property": ["r²SCAN single point with band energies (8 atoms, 320 k-points, bands at 100 k-points): 64 s on 4 vCPUs (Intel Xeon).", "r²SCAN single point with band energies, 2 runs (8 atoms, 320 k-points): 20 s (bands at 236 k-points) and 36 s (bands at 320 k-points) on 16 vCPUs (Intel Xeon).", "BoltzTraP2, band interpolation and Boltzmann transport, 2 runs (8 atoms, 5 bands): 4 s (100 irreducible k-points) and 4 s (236 irreducible k-points) on 4 vCPUs (AMD EPYC).", "Together these used 20 vCPU-minutes."]}}